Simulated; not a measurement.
{"formula": "CuMg2InSe4", "space_group": "Cm", "property": "spontaneous polarisation and its reversal", "method": {"name": "r²SCAN+rVV10, with a search for a non-polar structure from which the Berry phase could be followed, at 0 K", "program": "The DFT code, with our own scripts for that search", "known_error": "The error of these figures isn't known, since our tests against measurement counted no such run."}, "notes": ["Of six far references that were found, DFT was given only the two that a learned potential, PET-OMat, chose after relaxing each itself. No value here is the potential's.", "References were sought only in the crystal's primitive cell. An antipolar order that needs a larger cell wasn't tried, and could lie far lower, even below the crystal.", "The search can miss a real ferroelectric, as in our tests it did NaNO₂, which reverses by turning its groups.", "The remaining notes are on the crystal's structure and ground state.", "r²SCAN+rVV10 puts Cu's and Ag's filled d levels too high, so such a compound's gap is typically 0.6 to 1.1 eV too narrow, and can close."], "caution": "Some of these results are doubtful; see the notes after them.", "structure": {"cell": {"a": 15.263, "b": 4.158, "c": 7.186, "beta": 118.16}, "sites": [["Cu", "2a", 0, 0, 0], ["Mg", "2a", 0.247, 0, 0.587], ["Mg", "2a", 0.743, 0, 0.0988], ["In", "2a", 0.4896, 0, 0.5177], ["Se", "2a", 0.1809, 0, 0.194], ["Se", "2a", 0.4372, 0, 0.809], ["Se", "2a", 0.6842, 0, 0.6994], ["Se", "2a", 0.9367, 0, 0.2609]], "relaxed_in": "r²SCAN+rVV10", "starting_structure": "a calculated one, made by putting other elements into a structure from the Materials Project or the Crystallography Open Database and relaxing it with the learned potential PET-OMat"}, "values": {"spontaneous_polarisation_μC_per_cm2": null, "switching_barrier_upper_bound_meV_per_atom": null, "polar_well_depth_upper_bound_meV_per_atom": null, "ideal_switching_field_upper_bound_MV_per_cm": null}, "ground_state": {"method": "r²SCAN+rVV10", "program": "dft", "energy_above_hull_meV_per_atom": 45, "magnetic_order": "none"}, "notes_on_the_results": {"notes": ["This run failed a check, so its figures are only in these notes, as calculated, and aren't given as values. The non-polar structure that was found is so distant that, without a firm path to it, it says little of the polar well.", "No polarisation or barrier is given. The reference is a non-polar structure halfway to the reversed crystal, but it has no gap, or one under 0.15 eV, in r²SCAN+rVV10 (whose gaps are usually too narrow). Each atom is taken straight to a nearby place of its kind in the reversed copy, so routes on which a group turns far, and most on which layers slide, aren't tried.", "Relaxed with its symmetry held, the reference has space group Cmmm, and came out 36.7 meV per atom above the crystal.", "With its own axes and origin, it has a = 7.736 Å, b = 10.825 Å and c = 3.87 Å, with Cu at 2a (0, 0, 0), Mg at 4f (0.25, 0.25, 0.5), In at 2b (0.5, 0, 0), Se at 4h (0.2487, 0, 0.5) and Se at 4i (0, 0.2343, 0).", "Another reference, in space group I4/mmm, lies 57.0 meV per atom above the crystal. It gives no polarisation, since it has no gap, or one under 0.15 eV, in r²SCAN+rVV10 (whose gaps are usually too narrow).", "The search found only far references, which take a large shear, or a shift of over 1.2 Å for some atom or 0.56 Å as a root mean square. A real crystal may well not switch by so long a route."]}, "run_times": {"this_property": ["The learned potential PET-OMat, screening of polarisation-switching paths (8 atoms, 6 paths): 12 s on 4 vCPUs (AMD EPYC).", "r²SCAN+rVV10 relaxation, 6 runs (8 atoms): from 11 s (120 k-points, 6 steps) to 23 s (567 k-points, 5 steps) on 16 vCPUs (Intel Xeon), summing to 1.8 min.", "r²SCAN+rVV10 single point (8 atoms, 600 k-points): 13 s on 16 vCPUs (Intel Xeon).", "Together these used 33 vCPU-minutes."]}}